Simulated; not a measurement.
{"formula": "TiCo6Ge6", "space_group": "P6/mmm", "property": "magnetic moments under pressure", "method": {"name": "r²SCAN, from cells of slightly less and more volume with the shape and atoms relaxed, at 0 K", "program": "dft", "known_error": "In our tests of r²SCAN on three strongly magnetic metals, the net moment's fall with pressure was within 12% of the measured one in two of them, but three times too small in YFe₂, and in 29 crystals whose d ln m/d ln V was 1 or more, another meta-GGA found no magnetic order in half, and typically differed by a factor of two in the rest."}, "notes": ["The remaining notes are on the crystal's structure and ground state.", "r²SCAN puts the magnetic metals Cr, Fe and Co too low in energy beside many of their compounds, so one that has been made can seem unstable, most of all where that element is among its competing phases.", "r²SCAN can give a metal moments that are too large, or that the real one lacks, and can choose the wrong order."], "caution": "The crystal's structure or ground state is in some doubt; see the notes after the results.", "structure": {"cell": {"a": 4.973, "c": 7.639}, "sites": [["Ti", "1a", 0, 0, 0], ["Co", "6i", 0.5, 0, 0.2489], ["Ge", "2c", "1/3", "2/3", 0], ["Ge", "2d", "1/3", "2/3", 0.5], ["Ge", "2e", 0, 0, 0.335]], "relaxed_in": "r²SCAN", "starting_structure": "a calculated one from the Materials Project"}, "values": {"log_moment_slope_with_log_volume": 2.14, "hydrostatic_bulk_modulus_GPa": 188}, "ground_state": {"method": "r²SCAN", "program": "dft", "energy_above_hull_meV_per_atom": 76, "magnetic_order": "antiferromagnetic", "kind_of_order_is_decided_in_this_method": false}, "notes_on_the_results": {"notes": ["With 2% less and more volume (steps of 0.02 in ln V), and the shape and atoms relaxed, in the same magnetic order, the pressure changes by +3.94 and −3.59 GPa, which is a bulk modulus of 188 GPa. Each 1% of volume changes a by 0.38% and c by 0.23%.", "The integral of the spin density's size, which is 0.10 μB per atom, changes by −3.78% when squeezed and by +4.79% when stretched, so d ln m/d ln V is 2.14.", "The remaining notes are on the crystal's structure and ground state.", "The magnetic order is undecided, since the lowest states are too close to rank with confidence."]}, "run_times": {"this_property": ["r²SCAN relaxation in a fixed cell, 5 runs (26 atoms, 400 k-points, spin-polarised): from 46 s (2 steps) to 58 s (3 steps) on 16 vCPUs (AMD EPYC), summing to 4.4 min."]}}